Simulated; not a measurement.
{"film": "amorphous In–Zn oxide (In:Zn = 1:2)", "defect": "one H in an oxygen vacancy", "method": "Plane-wave PAW DFT in VASP 6.6.1, with the potentials In_d, Ga_d_GW, Zn, O and H, at 450 eV, in a periodic amorphous cell of about 72 metal atoms, made self-consistent at the one k-point (¼, ¼, ¼). Each run begins with a rough one in PBEsol, which in a charged cell gives a BRMIX warning, as it starts from neutral atoms. Every run is a single point at a structure that r²SCAN relaxed in our DFT code, in a cell that a learned potential had quenched. A defect's structure is a minimum from a search about one site. It needn't be the lowest there, nor its charge the stable one. The cell has one defect for about 100 O, and a uniform background cancels any charge. Its O are matched to the perfect film's by the least movement, which also names any vacant site, and a distance from the defect is from the nearest of that site and its H. r²SCAN and LAK are meta-GGAs, and HSE06 is a screened hybrid. A quadrupole coupling, as NMR sees it, is C_Q = eQV_zz/h, where V_zz is the largest principal value in size of the electric field gradient at the nucleus, with the atoms at rest and no spin. η is that tensor's asymmetry, from 0 to 1, and near 1 the sign of C_Q means little. Q is 2.85783 for ²H, −25.58 for ¹⁷O, 772 for ¹¹⁵In, 107 for ⁷¹Ga and 122 for ⁶⁷Zn, in mb (Pyykkö, Mol. Phys. 116, 1328, 2018), the last good to 8%. The cores are frozen, so their polarisation is left out. The atoms described are any H, any hydroxyl's O, the nearest metal to any H on metal and, where electrons are trapped, the nearby metal or pair of metals whose spheres gain most s electrons in r²SCAN. Beside an H, those must also match the metals that hold the electrons in our DFT code. If that leaves no O or no metal, the most changed one is added, which is that within 4 Å whose 1s level the defect moves most, up or down. In, Ga and Zn count as bonded to O within 2.65, 2.35 and 2.5 Å, and to H within 2.45, 2.2 and 2.25, and H to O within 1.3.", "film's_making": "The film is modelled by 7 cubic, periodic and stoichiometric cells of 156 atoms, with no surface and no hydrogen of their own. A learned potential cooled each from a melt, at 10 K/ps from 1,900 to 700 K, at no pressure. 1 more of this film's cells was dropped for beginning to crystallise. r²SCAN relaxed the cells to zero pressure, though a cube keeps a shear stress of about 1 GPa, and aged them: it put a vacancy (neutral, and +2) or a proton at each O, or a hydride beside each metal atom, relaxed, undid that and relaxed again, and kept any form that was over 0.04 eV lower with no O–O or metal–metal bond. A wider search can still find lower ones. A sputtered or ALD film isn't made so, and its structure may differ.", "known_errors": "Against PySCF's r²SCAN with all electrons in 11 small molecules, the gradients at In, Ga and Zn were on average 10 to 12% too small with the usual potentials, and 2 to 4% with semicore ones, which free the next s and p shells. With either they were about 4% too small at O, and 3% too large at H. In four cells of amorphous InGaZnO₄, semicore potentials raised In's by 10%, Ga's by 9% and Zn's by 4%. No value here is corrected for that. In five defects' cells with the usual potentials, a cutoff of 600 eV or four k-points moved an element's in r²SCAN by under 1% on average. No larger cell was tried, and no second code has repeated a film.", "lab_check": "Against seven measured couplings of Zn, Ga and O in crystalline oxides and hydroxides, r²SCAN's median miss was 20%, which misses our bar of 15%, LAK's 20% and HSE06's 18%. r²SCAN's were 20 to 26% too small at three Ga, 43% at the one Zn, and up to 17% too large at three O. With semicore potentials, which we tried afterwards, its median miss was 18%. We found none at In or H, or in a film.", "series": "Quadrupole couplings: single H atoms in oxygen vacancies in amorphous In–Zn oxide (In:Zn = 1:2)", "cell": {"name": "cell 5, site 111", "atoms_with_no_defect": "In24 Zn48 O84", "side_Å": 12.48, "film's_density_g/cm³": 6.17}, "charge": "−1", "hydrogen_is": "H on metal", "metals_about_the_vacant_site_in_the_perfect_film": "InZn3", "atoms_within_4_Å_of_the_defect_or_described_below,_by_their_numbers_in_this_cell,_xyz_in_Å": "the vacant site: -0.42 3.68 1.21; H 155: 0.00 0.00 0.00; Zn 40: 0.06 0.53 1.55; In 14: -0.39 3.32 -0.46; Zn 41: 1.28 -1.16 -0.03; Zn 61: -0.33 5.47 1.19; In 0: 1.84 3.55 2.08; In 11: -1.47 3.07 3.45; O 144: -0.19 -2.54 -0.29; O 99: 1.77 1.59 1.27; O 82: 2.00 3.87 -0.02; O 90: 1.04 5.44 2.68; O 78: 0.58 2.65 3.63; O 135: 1.71 -1.31 -1.92; O 110: -3.13 3.72 2.23; Zn 54: -1.90 -2.13 0.54; O 93: -2.51 2.42 -0.50; In 8: 0.78 0.30 -2.87; O 107: 0.86 2.24 -1.84; O 109: -1.59 1.10 2.40; O 112: -1.24 0.57 -2.76; O 105: 0.76 -0.79 2.90; O 152: -3.02 -0.80 -0.33; Zn 33: -3.10 1.94 1.27; Zn 56: -2.76 0.75 -1.49; O 73: 2.93 -0.98 0.98; Zn 50: 2.44 2.10 -0.62; O 95: 0.91 -6.08 -0.16; O 91: -1.23 4.59 -1.95; O 151: -1.17 -5.22 1.28; In 18: -0.02 -2.74 -2.45; Zn 67: -3.06 4.17 -1.34; O 116: -1.90 -2.34 2.49; Zn 59: 2.14 -2.21 2.43; Zn 52: 3.39 0.70 1.90", "about_this_form": ["In r²SCAN this form's highest filled level lies over the conduction edge or within 0.3 eV of it, so in a larger cell the band may take its electrons.", "Its H is bonded as at charge +1, and metals nearby trap the two further electrons. Except in Ga-rich films with no In, such forms nearly always lie over their site's form at +1 in HSE06, even with the Fermi level at the conduction edge.", "The film doesn't go back once this defect is undone, so its changes include a lasting rearrangement."], "nuclei": [{"nucleus": "²H of atom 155", "is": "an H on metal", "neighbours_(and_how_many_O_each_metal_has)": "Zn at 1.64 Å (3 O), Zn at 1.73 Å (3 O); nearest O at 2.56 and 2.69 Å", "C_Q_MHz": {"r²SCAN": 0.043, "LAK": 0.045, "HSE06": 0.044}, "η": {"r²SCAN": 0.93, "LAK": 0.92, "HSE06": 0.95}}, {"nucleus": "¹⁷O of atom 112", "is": "the most changed O within 4 Å", "neighbours_(and_how_many_O_each_metal_has)": "Zn at 1.95 Å (4 O), Zn at 1.98 Å (4 O), In at 2.04 Å (5 O), Zn at 2.06 Å (4 O)", "from_the_defect_Å": 3.08, "in_the_perfect_film": "Zn at 1.97 Å (4 O), In at 2.06 Å (4 O), Zn at 2.13 Å (4 O), In at 2.28 Å (6 O)", "moved_from_there_Å": 0.81, "in_the_perfect_film_in_r²SCAN": {"C_Q_MHz": -3.24, "η": 0.64}, "C_Q_MHz": {"r²SCAN": 3.4, "LAK": 3.22, "HSE06": 3.5}, "η": {"r²SCAN": 0.95, "LAK": 0.92, "HSE06": 0.99}}, {"nucleus": "⁶⁷Zn of atom 40", "is": "the nearest metal to an H on metal", "neighbours": "O at 1.94, 2.02 and 2.03 Å; H at 1.64 Å; nearest metal Zn at 2.62 Å", "from_the_defect_Å": 1.64, "in_the_perfect_film": "O at 1.90, 1.92, 1.99 and 2.14 Å; nearest metal Zn at 2.72 Å", "moved_from_there_Å": 0.42, "in_the_perfect_film_in_r²SCAN": {"C_Q_MHz": 25.7, "η": 0.77}, "C_Q_MHz": {"r²SCAN": -16.7, "LAK": -17.1, "HSE06": -17.6}, "η": {"r²SCAN": 0.87, "LAK": 0.88, "HSE06": 0.85}}, {"nucleus": "¹¹⁵In of atom 14", "is": "a metal with a share of the trapped electrons", "neighbours": "O at 2.13, 2.15, 2.31 and 2.49 Å; nearest metal Zn at 2.71 Å", "from_the_defect_Å": 1.71, "in_the_perfect_film": "O at 2.15, 2.18, 2.21, 2.24, 2.28 and 2.28 Å; nearest metal Zn at 3.00 Å", "moved_from_there_Å": 0.63, "s_electrons_gained_in_r²SCAN": 0.17, "in_the_perfect_film_in_r²SCAN": {"C_Q_MHz": -54, "η": 0.17}, "C_Q_MHz": {"r²SCAN": -245, "LAK": -259, "HSE06": -264}, "η": {"r²SCAN": 0.94, "LAK": 0.87, "HSE06": 0.93}}, {"nucleus": "⁶⁷Zn of atom 61", "is": "a metal with a share of the trapped electrons", "neighbours": "O at 1.98, 2.02 and 2.06 Å; nearest metal In at 2.71 Å", "from_the_defect_Å": 1.79, "in_the_perfect_film": "O at 1.92, 1.94, 2.04 and 2.05 Å; nearest metal In at 2.94 Å", "moved_from_there_Å": 0.17, "s_electrons_gained_in_r²SCAN": 0.05, "in_the_perfect_film_in_r²SCAN": {"C_Q_MHz": -24.0, "η": 0.29}, "C_Q_MHz": {"r²SCAN": -12.4, "LAK": -13.3, "HSE06": -13.3}, "η": {"r²SCAN": 0.57, "LAK": 0.58, "HSE06": 0.56}}], "other_atoms_within_4_Å": {"columns": "the atom (and its neighbours), its distance from the defect in Å, C_Q in MHz in the perfect film in r²SCAN, the same here in r²SCAN, LAK and HSE06, and η here in r²SCAN", "rows": ["Zn 41 (3 O and 1 H, was 4 O) 1.73 -11.7 19.2 19.5 19.6 0.54", "In 0 (5 O) 2.42 250 -138 -135 -143 0.92", "In 11 (5 O, was 6 O) 2.55 251 254 250 271 0.86", "O 144 (InZn3) 2.56 0.74 -1.07 -1.01 -1.17 0.56", "O 99 (InZn3) 2.70 4.24 -1.97 -1.94 -1.95 0.68", "O 82 (In2Zn2, was InZn3) 2.72 -2.85 2.06 1.94 2.23 0.94", "O 90 (In2Zn2) 2.72 -1.64 2.46 2.22 2.57 0.26", "O 78 (In2Zn2) 2.81 2.31 3.41 3.24 3.55 0.60", "O 135 (In2Zn2) 2.88 1.73 -1.42 -1.38 1.50 0.96", "O 110 (In2Zn2) 2.90 -2.18 -2.81 -2.63 -2.98 0.41", "Zn 54 (4 O) 2.91 21.4 18.5 18.9 18.7 0.30", "O 93 (InZn3) 2.98 -1.49 -1.40 -1.29 -1.51 0.17", "In 8 (5 O, was 4 O) 2.99 158 259 -258 -272 1.00", "O 107 (In2Zn2, was InZn3) 3.03 2.08 2.75 2.69 2.83 0.58", "O 109 (InZn3) 3.08 -1.87 2.34 2.19 2.44 0.54", "O 105 (Zn4) 3.10 1.68 -3.29 -3.13 -3.42 0.47", "O 152 (Zn4) 3.14 -1.48 -1.55 -1.43 -1.61 0.03", "Zn 33 (4 O) 3.20 -20.0 -20.6 -20.9 -21.5 0.66", "Zn 56 (4 O) 3.22 24.8 17.2 17.6 17.5 0.22", "O 73 (InZn3) 3.24 2.88 -3.37 -3.28 -3.44 0.74", "Zn 50 (4 O) 3.28 18.4 -27.4 -27.7 -28.6 0.68", "O 95 (Zn4, was InZn3) 3.32 3.58 -1.21 -1.21 -1.26 0.57", "O 91 (InZn3) 3.39 2.05 2.56 2.39 2.66 0.50", "O 151 (Zn4) 3.65 2.08 1.43 1.41 1.42 0.75", "In 18 (6 O, was 5 O) 3.68 245 -221 -220 -233 0.57", "Zn 67 (4 O) 3.70 16.7 -16.9 -17.0 -17.3 0.99", "O 116 (Zn4) 3.91 2.82 -3.09 -2.96 -3.19 0.85", "Zn 59 (5 O, was 4 O) 3.92 38.7 22.3 22.6 22.6 0.58", "Zn 52 (4 O) 3.95 -13.5 16.7 17.0 16.9 0.76"]}, "run_times": ["r²SCAN ground state, with core levels and field gradients, in VASP, 2 runs (156 atoms): 573 to 607 s each on 16 vCPUs (AMD EPYC, Intel Xeon).", "LAK ground state, with core levels and field gradients, in VASP (156 atoms): 517 s on 16 vCPUs (AMD EPYC).", "HSE06 ground state, with core levels and field gradients, in VASP (156 atoms): 3,077 s on 16 vCPUs (AMD EPYC)."]}